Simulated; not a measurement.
{"material": "amorphous B₅₅La₃₆Si₉ oxynitride with 23% N", "family": "silicate glasses and oxynitrides", "design": {"base": "B", "second": "Si", "second_percent": 9, "third": "La", "third_percent": 36, "fourth": null, "fourth_percent": 0, "nitrogen": 23}, "nominal_atomic_percent": {"B": 23.05, "La": 15.09, "N": 13.36, "O": 44.72, "Si": 3.77}, "method": "One cell of this glass, which learned potentials quenched from the melt and DFT then relaxed. One cell's values scatter about the glass's. Springs kept the hot anions from pairing. So fast a quench leaves more disorder than a real glass has, and the composition may really crystallise or unmix. VASP then calculated the cells in r²SCAN+rVV10 at one k-point, without spin. A cell counts as relaxed if no force is over 0.15 eV/Å. A learned potential proposes how the ions follow a strain or a field, and directions in which it slides are pinned. That can leave one cell's modulus a fifth too high. The moduli are Voigt's averages, an upper bound. Neighbours are counted within 1.32 times the cation's usual distance to its three nearest anions, and their means are over the cations. The mean bond length averages each kind of bond's median. The formation energy is from the elements' crystals and molecules, whose runs had their own cutoff and k-meshes, with no correction. The electrons' responses are plain r²SCAN's. The spectrum is of independent electrons on a finer mesh, with the empty bands raised by HSE06's shift. Tauc's line is fitted where α is 30,000 to 200,000 per cm, and no gap is given where it ends well below the cells' lowest transitions. The index is at 633 nm, from ε∞ in a finite field, with that spectrum's dispersion.", "check_against_measurements": {"summary": "Against measurements on dense films and bulk glasses of oxides and oxynitrides, this method's mean error, and its root-mean-square error in a change, were: density 1% low and 5% (45 cases); Young's modulus 18% low and 21% (29 cases); index 1% high and 3% (34 cases); dielectric constant κ 3% low and 37% (76 cases); Tauc gap 13% low and 23% (31 cases, and 1 with no value). Over amorphous materials of all sorts, they were 1% high and 2% for 50 bond lengths, and 1% high and 13% for 53 coordination numbers. No formation energy or thermal conductivity was compared.", "properties": {"density": {"bar": "met", "least_change_taken_as_resolved": "12%"}, "Young's modulus": {"bar": "missed, with an error in a change of 21% (23% among films), against a bar of 11% and 64% for predicting no change", "least_change_taken_as_resolved": "26%"}, "refractive index": {"bar": "missed, with an error in a change of 4.1% among films, against a bar of 3.5% and 19% for predicting no change", "least_change_taken_as_resolved": "7%"}, "dielectric constant κ": {"bar": "missed, with an error in a change of 37% (45% among films), against a bar of 15% and 90% for predicting no change", "least_change_taken_as_resolved": "57%"}, "Tauc gap": {"bar": "missed, with an error in a change of 23%, against a bar of 9% and 39% for predicting no change", "least_change_taken_as_resolved": "26%"}, "mean bond length": {"bar": "missed, with an error in a change of 2.7% among films, against a bar of 2% and 22% for predicting no change", "least_change_taken_as_resolved": "4%"}, "mean coordination number": {"bar": "missed, with an error in a change of 13% (15% among films), against a bar of 10% and 69% for predicting no change", "least_change_taken_as_resolved": "17%"}}}, "atoms_in_the_cell": {"B": 22, "La": 15, "N": 13, "O": 44, "Si": 4}, "density_g_per_cm3": 4.402, "youngs_modulus_gpa": 65.931, "mean_coordination": 4.78, "mean_bond_length_angstrom": 2.09, "formation_energy_ev_per_atom": -2.686, "static_dielectric_constant": 13.591, "refractive_index": 1.89, "tauc_gap_ev": 4.755, "bulk_modulus_gpa": 65.183, "shear_modulus_gpa": 24.759, "electronic_dielectric_constant": 3.485, "hse06_gap_between_levels_at_gamma_ev": 4.786, "failures": [], "structure_from_the_learned_potential": {"cubic_cell_side_angstrom": 10.811, "positions_angstrom": {"B": [[2.369, 9.461, 0.787], [1.434, 7.777, 4.234], [5.681, 3.205, 4.378], [6.686, 4.986, 7.039], [7.044, 7.188, 0.086], [7.54, 2.5, 0.391], [5.32, 8.46, 6.726], [10.793, 9.908, 0.281], [3.373, 2.101, 4.186], [2.022, 3.377, 0.528], [3.166, 4.879, 1.972], [9.39, 10.231, 4.854], [7.614, 8.474, 4.064], [0.371, 3.217, 6.087], [0.698, 4.916, 10.242], [3.268, 9.251, 5.352], [1.396, 1.02, 0.776], [5.094, 0.469, 3.193], [6.318, 6.399, 4.942], [7.863, 8.413, 6.117], [4.699, 6.251, 0.513], [4.045, 0.308, 0.997]], "La": [[4.974, 3.629, 9.303], [0.303, 3.57, 2.868], [7.302, 4.833, 2.249], [7.846, 0.196, 2.103], [1.284, 0.021, 3.716], [1.091, 1.272, 8.464], [7.646, 10.424, 8.852], [9.815, 6.267, 5.177], [10.344, 7.294, 1.409], [9.022, 6.315, 8.625], [5.133, 0.598, 6.211], [3.329, 5.206, 5.341], [8.264, 2.691, 6.082], [4.765, 8.171, 2.675], [2.33, 7.849, 9.219]], "N": [[4.377, 3.005, 4.665], [6.94, 3.474, 4.153], [5.124, 10.759, 1.886], [1.648, 3.726, 6.494], [0.947, 4.333, 0.676], [1.046, 8.95, 0.491], [7.423, 7.334, 4.99], [3.963, 5.974, 1.648], [9.012, 8.128, 7.051], [8.229, 9.409, 4.978], [4.604, 8.835, 5.581], [2.582, 0.041, 1.194], [4.478, 6.127, 9.934]], "O": [[2.67, 10.335, 5.844], [5.279, 10.463, 8.453], [9.956, 10.515, 8.213], [2.674, 10.317, 9.038], [1.913, 2.139, 10.718], [10.734, 5.691, 7.286], [6.779, 3.585, 10.776], [2.603, 5.868, 7.71], [0.79, 8.517, 7.725], [3.83, 0.813, 3.776], [5.646, 6.199, 3.783], [0.993, 4.167, 9.082], [10.363, 3.841, 5.117], [6.026, 6.827, 0.939], [0.366, 0.381, 10.695], [4.441, 0.911, 10.61], [5.845, 5.696, 6.046], [8.225, 2.649, 1.588], [0.356, 8.184, 3.516], [2.403, 4.785, 3.098], [3.24, 3.701, 1.091], [8.274, 6.71, 0.266], [0.244, 6.219, 10.082], [2.61, 8.62, 4.166], [6.192, 0.571, 3.979], [7.528, 1.259, 10.611], [10.559, 2.16, 6.717], [10.483, 10.032, 5.716], [6.192, 3.657, 7.315], [0.714, 1.484, 1.943], [3.446, 8.624, 0.655], [9.486, 9.568, 0.569], [7.275, 8.623, 2.764], [8.109, 5.025, 6.73], [6.551, 5.776, 8.35], [9.582, 0.34, 3.86], [6.665, 8.734, 6.928], [1.438, 6.681, 4.991], [3.777, 1.753, 8.237], [7.276, 0.886, 7.039], [2.04, 2.228, 4.195], [4.714, 7.782, 7.817], [6.674, 7.876, 9.736], [9.47, 5.514, 2.858]], "Si": [[4.017, 0.38, 9.122], [10.293, 9.264, 7.21], [5.543, 6.92, 8.913], [1.308, 4.914, 7.626]]}}, "structure_relaxed_by_dft": {"cubic_cell_side_angstrom": 10.779, "positions_angstrom": {"B": [[2.355, 9.429, 0.777], [1.436, 7.761, 4.221], [5.651, 3.191, 4.347], [6.663, 4.963, 7.048], [7.017, 7.172, 0.11], [7.558, 2.513, 0.392], [5.307, 8.458, 6.715], [10.743, 9.893, 0.243], [3.344, 2.092, 4.166], [2.041, 3.359, 0.545], [3.144, 4.846, 2.006], [9.353, 10.2, 4.825], [7.593, 8.436, 4.043], [0.377, 3.186, 6.053], [0.7, 4.9, 10.224], [3.257, 9.241, 5.349], [1.402, 1.014, 0.746], [5.074, 0.459, 3.166], [6.275, 6.383, 4.955], [7.854, 8.387, 6.104], [4.648, 6.219, 0.517], [4.035, 0.318, 0.984]], "La": [[4.963, 3.596, 9.312], [0.265, 3.529, 2.839], [7.262, 4.85, 2.234], [7.831, 0.204, 2.072], [1.283, 0.005, 3.692], [1.118, 1.305, 8.411], [7.648, 10.375, 8.805], [9.804, 6.256, 5.17], [10.313, 7.274, 1.402], [8.993, 6.309, 8.606], [5.115, 0.631, 6.195], [3.333, 5.188, 5.333], [8.239, 2.678, 6.028], [4.744, 8.163, 2.663], [2.337, 7.822, 9.167]], "N": [[4.352, 2.982, 4.667], [6.912, 3.465, 4.123], [5.117, 10.716, 1.858], [1.641, 3.676, 6.49], [0.992, 4.346, 0.689], [1.027, 8.932, 0.469], [7.399, 7.289, 4.972], [3.929, 5.938, 1.657], [8.994, 8.119, 7.052], [8.212, 9.365, 4.953], [4.586, 8.822, 5.575], [2.58, 0.041, 1.165], [4.44, 6.119, 9.907]], "O": [[2.66, 10.34, 5.821], [5.278, 10.427, 8.431], [9.962, 10.476, 8.194], [2.671, 10.292, 9.018], [1.913, 2.144, 10.665], [10.702, 5.654, 7.268], [6.786, 3.606, 10.767], [2.612, 5.815, 7.694], [0.833, 8.474, 7.638], [3.804, 0.818, 3.72], [5.538, 6.202, 3.822], [0.972, 4.134, 9.065], [10.349, 3.827, 5.079], [5.993, 6.797, 0.956], [0.36, 0.398, 10.628], [4.427, 0.953, 10.572], [5.821, 5.668, 6.059], [8.262, 2.656, 1.584], [0.345, 8.154, 3.503], [2.376, 4.765, 3.135], [3.242, 3.634, 1.166], [8.246, 6.683, 0.289], [0.223, 6.199, 10.052], [2.604, 8.606, 4.15], [6.171, 0.543, 3.964], [7.534, 1.281, 10.556], [10.505, 2.134, 6.683], [10.456, 10.006, 5.68], [6.16, 3.634, 7.322], [0.711, 1.464, 1.921], [3.43, 8.574, 0.648], [9.426, 9.557, 0.53], [7.268, 8.589, 2.735], [8.089, 4.993, 6.738], [6.532, 5.761, 8.347], [9.536, 0.354, 3.832], [6.655, 8.721, 6.916], [1.45, 6.673, 4.994], [3.768, 1.753, 8.195], [7.261, 0.907, 7.015], [2.006, 2.205, 4.203], [4.694, 7.775, 7.805], [6.654, 7.871, 9.725], [9.43, 5.507, 2.86]], "Si": [[4.016, 0.385, 9.092], [10.292, 9.238, 7.177], [5.519, 6.906, 8.899], [1.307, 4.868, 7.608]]}}, "run_times": ["melt and quench on the learned potential PET-MAD-S 1.6 (with VASP's single points, to correct its pressure), 6 runs (98 to 102 atoms): 3,812 to 7,224 s each on 4 vCPUs (AMD EPYC, Intel Xeon).", "r²SCAN+rVV10 relaxation in VASP, 6 runs (98 to 102 atoms): 283 to 972 s each on 16 vCPUs (AMD EPYC, Intel Xeon).", "r²SCAN response to a field in VASP, 4 runs (98 to 102 atoms): 853 to 4,982 s each on 16 vCPUs (AMD EPYC, Intel Xeon).", "r²SCAN+rVV10 force constants in VASP, 4 runs (98 to 102 atoms): 808 to 1,060 s each on 16 vCPUs (AMD EPYC).", "r²SCAN+rVV10 elastic constants in VASP, 6 runs (98 to 102 atoms): 1,021 to 2,117 s each on 16 vCPUs (AMD EPYC, Intel Xeon).", "HSE06 levels in VASP, 4 runs (98 to 102 atoms): 138 to 253 s each on 16 vCPUs (AMD EPYC, Intel Xeon).", "r²SCAN optical spectrum in VASP, 4 runs (98 to 102 atoms): 511 to 1,601 s each on 16 vCPUs (AMD EPYC, Intel Xeon)."]}